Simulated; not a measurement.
{"formula": "YSb3S6", "space_group": "P2_1/m", "property": "dielectric response", "method": {"name": "r²SCAN perturbation theory for the field, and r²SCAN+rVV10 finite displacements for the vibrations, at 0 K", "program": "dft", "known_error": "In our tests against measurements, in r²SCAN, electronic permittivities of main-group and closed-shell compounds were typically 4% too high (65 crystals), and static ones from 20 to 40 were 16% off (20, mostly measured at room temperature)."}, "notes": ["In our tests on crystals that have gaps under 1.5 eV and no Pb or Bi, the electronic permittivity was up to 40% off.", "The indices and the reflectance, at normal incidence, hold well below the gap and above the vibrations, and the polarisability is by Clausius and Mossotti's relation. A single permittivity is a mean over directions, and the single index and the reflectance follow from the mean electronic permittivity. The principal indices are listed lowest first, and the birefringence is their spread.", "Tensors have x along a and y in the plane of a and b, and a Born tensor is that of the atom at its site's listed position, with a row for each direction of the field. An element's sites are numbered in the structure's order.", "The listed frequencies are harmonic, at Γ and transverse, with each degenerate set given once. Stability away from Γ wasn't calculated.", "The values leave out spin–orbit coupling.", "The remaining notes are on the crystal's structure and ground state.", "Without spin–orbit coupling, a narrow gap in r²SCAN+rVV10 of a compound of Sb, Te, Hg or Tl can be too wide as well as too narrow."], "caution": "Some of these results are doubtful; see the notes after them.", "values": {"static_permittivity": 36.0, "electronic_permittivity": 8.96, "ionic_permittivity": 27.0, "refractive_index": 2.99, "principal_refractive_indices": [2.707, 3.104, 3.148], "birefringence": 0.44, "reflectance_below_the_gap": 0.249, "electronic_polarisability_Å3_per_formula_unit": 42.3, "static_permittivity_tensor": [[26.2, 0, 15.1], [0, 55.5, 0], [15.1, 0, 26.3]], "electronic_permittivity_tensor": [[8.42, 0, 1.15], [0, 9.91, 0], [1.15, 0, 8.55]], "born_charges_e": [{"site": "Y", "mean": 3.94, "tensor": [[4.28, 0, -0.25], [0, 4.09, 0], [0, 0, 3.47]]}, {"site": "Sb1", "mean": 3.81, "tensor": [[4.38, 0, 1.36], [0, 4.68, 0], [2.5, 0, 2.37]]}, {"site": "Sb2", "mean": 3.4, "tensor": [[2.1, 0, 0.98], [0, 4.58, 0], [0.45, 0, 3.52]]}, {"site": "Sb3", "mean": 4.37, "tensor": [[3.28, 0, 1.52], [0, 5.74, 0], [1.13, 0, 4.07]]}, {"site": "S1", "mean": -2.58, "tensor": [[-3.14, 0, -0.28], [0, -2.99, 0], [-1.61, 0, -1.6]]}, {"site": "S2", "mean": -2.12, "tensor": [[-1.82, 0, -0.08], [0, -3.37, 0], [-0.12, 0, -1.16]]}, {"site": "S3", "mean": -2.6, "tensor": [[-1.82, 0, -1.04], [0, -3.72, 0], [-1.13, 0, -2.27]]}, {"site": "S4", "mean": -2.46, "tensor": [[-2.78, 0, -0.49], [0, -2.43, 0], [-0.02, 0, -2.17]]}, {"site": "S5", "mean": -2.46, "tensor": [[-1.87, 0, -0.28], [0, -2.49, 0], [-0.07, 0, -3.0]]}, {"site": "S6", "mean": -3.32, "tensor": [[-2.61, 0, -1.44], [0, -4.1, 0], [-1.12, 0, -3.24]]}], "infrared_active_frequencies_cm-1": [34, 45, 49, 63, 73, 82, 103, 117, 122, 143, 154, 177, 179, 188, 201, 207, 218, 221, 241, 251, 255, 258, 291, 313, 328, 334, 360], "permittivity_that_each_adds": [7.0, 0.24, 0.81, 0.27, 4.22, 2.76, 3.76, 0.01, 0.16, 0.32, 0.8, 0.04, 3.06, 0.07, 0.71, 0.16, 1.25, 0.2, 0.34, 0.08, 0.05, 0.48, 0.01, 0.05, 0.17, 0.04, 0.01], "other_optical_frequencies_cm-1": [31, 51, 53, 59, 63, 73, 79, 94, 105, 120, 134, 146, 153, 164, 180, 198, 201, 216, 229, 235, 235, 248, 254, 256, 265, 303, 312, 315, 333, 359], "highest_polar_longitudinal_frequency_cm-1": 361}, "structure": {"cell": {"a": 11.206, "b": 3.812, "c": 11.558, "beta": 98.69}, "sites": [["Y", "2e", 0.1843, 0.25, 0.0234], ["Sb", "2e", 0.3364, 0.25, 0.4092], ["Sb", "2e", 0.5785, 0.25, 0.1653], ["Sb", "2e", 0.9799, 0.25, 0.7054], ["S", "2e", 0.1178, 0.25, 0.4405], ["S", "2e", 0.2724, 0.25, 0.7925], ["S", "2e", 0.6259, 0.25, 0.4471], ["S", "2e", 0.6236, 0.25, 0.9643], ["S", "2e", 0.793, 0.25, 0.7915], ["S", "2e", 0.9573, 0.25, 0.1101]], "relaxed_in": "r²SCAN+rVV10", "starting_structure": "a calculated one from the Alexandria database"}, "ground_state": {"method": "r²SCAN+rVV10", "program": "dft", "energy_above_hull_meV_per_atom": 4, "magnetic_order": "none"}, "notes_on_the_results": {"notes": ["The least direct gap is only 1.07 eV in r²SCAN+rVV10, whose gaps are usually too narrow, so the electronic permittivity and the figures that grow with it may be too large. In our tests r²SCAN's ε∞ was 7% above measurement in GaAs, but 29% in Cu₂O, whose band edge has d states.", "Of the 27.0 that the ions add to the mean permittivity, 7.00 comes from the vibration at 34 cm⁻¹ (kinetic energy 88% Sb), 4.22 from that at 73 cm⁻¹ (58% Sb, 28% S and 14% Y) and 3.76 from that at 103 cm⁻¹ (53% S and 46% Sb). The polar vibrations' mean frequency, weighted by what each adds and taken over inverse squares, is 57 cm⁻¹.", "The lowest optical vibration's kinetic energy is 94% Sb, and the highest one's 88% S and 12% Sb.", "The structure's symmetry forbids piezoelectricity."]}, "run_times": {"this_property": ["r²SCAN+rVV10 finite-difference Γ-point phonons with their ground state, 2 runs (20 atoms): 7.3 min (48 k-points) and 23 min (200 k-points) on 16 vCPUs (Intel Xeon).", "r²SCAN DFPT permittivity and Born charges with their ground state (20 atoms, 48 k-points, further k-points of its own for the field's response): 88 s on 16 vCPUs (AMD EPYC).", "Together these used 8.5 vCPU-hours."]}}